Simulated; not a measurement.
{"series": "Permittivity and gap: rutile TiO₂ with n times 2 Al for Ti and 1 O vacancy, in the lowest arrangement found, as a (110) film clamped to the lattice of IrO₂", "what_changes": "the share", "about": "These values are gathered from the members' own records, and the series may have further members that aren't given here. A pair of members is compared in the methods that have both. The methods disagree on it if two put it in opposite orders, each by more than any stated margin, and it's otherwise too close to tell if one is within that margin. Signs are counted likewise. A percentage is null where the mean size is within the margin. Agreement between methods doesn't show that they're right.", "quantities": [{"quantity": "1000 over the static permittivity normal to the film", "methods_and_checks": [{"for": ["n = 0"], "about": "DFT in VASP at 0 K, in small ordered cells, from structures that the learned potential PET-MAD proposed. Each functional has its own relaxations. A ferroelectric cell's permittivity is that of one frozen domain. So a dopant or strain that makes it more polar can lower it here, and yet raise it at room temperature, by bringing the Curie point nearer. No such permittivity has a check against measurements. Of the checks against measurements that bear on such cells, r²SCAN+rVV10 passed 1 and missed 3, as the members' records say. Undoped rutile TiO₂ is much too soft here. Its permittivity in r²SCAN+rVV10 is about 270 along a and 440 along c, against a measured 90 and 167 at room temperature, and 115 and 251 at 4 K (Samara and Peercy). So it probably turns polar too readily with strain or dopants. In PBEsol even the stress-free crystal distorts, by its vibration at (½, ½, ¼), which the real one doesn't."}, {"for": ["n = 1 in 16 formula units, Ti₁₄Al₂O₃₁", "n = 1 in 8 formula units, Ti₆Al₂O₁₅"], "about": "DFT in VASP at 0 K, in small ordered cells, from structures that the learned potential PET-MAD proposed. Each functional has its own relaxations. A ferroelectric cell's permittivity is that of one frozen domain. So a dopant or strain that makes it more polar can lower it here, and yet raise it at room temperature, by bringing the Curie point nearer. No such permittivity has a check against measurements. Of the checks against measurements that bear on such cells, r²SCAN+rVV10 passed 1 and missed 4, as the members' records say. It missed the check of changes with doping and alloying. A doped cell is one arrangement in one shape of cell, either of which can decide the sign of a change. Undoped rutile TiO₂ is much too soft here. Its permittivity in r²SCAN+rVV10 is about 270 along a and 440 along c, against a measured 90 and 167 at room temperature, and 115 and 251 at 4 K (Samara and Peercy). So it probably turns polar too readily with strain or dopants. In PBEsol even the stress-free crystal distorts, by its vibration at (½, ½, ¼), which the real one doesn't."}], "members": [{"member": "n = 0", "note": "By formal charges, its ions' shifts give a polarisation in µC/cm² of 41.6 in r²SCAN+rVV10, 46.2 in PBEsol and 42.4 in the LDA. Its own record lists a doubt.", "r²SCAN+rVV10": 10.5, "PBEsol": 12.0, "LDA": 11.6}, {"member": "n = 1 in 16 formula units, Ti₁₄Al₂O₃₁", "note": "By formal charges, its ions' shifts give a polarisation in µC/cm² of 27.7 in r²SCAN+rVV10, 31.6 in PBEsol and 29.5 in the LDA. Its own record lists a doubt.", "r²SCAN+rVV10": 20.0, "PBEsol": 20.4, "LDA": 20.9}, {"member": "n = 1 in 8 formula units, Ti₆Al₂O₁₅", "note": "As the cell repeats, its added Al atoms form endless sheets of sites under 4.7 Å apart. By formal charges, its ions' shifts give a polarisation in µC/cm² of 22.9 in r²SCAN+rVV10, 24 in PBEsol and 23 in the LDA. Since the film keeps the shear of its dopants' order, lengths in its plane differ by up to 1.5% in r²SCAN+rVV10 from those of an unsheared film on that electrode, whose permittivity could differ by tens of percent. Its own record lists a doubt.", "r²SCAN+rVV10": 31.8, "PBEsol": 33.5, "LDA": 30.7}], "agreement": {"margin": 0.5, "all methods": {"on_each_member's_sign": {"agree": 3, "disagree": 0}, "on_each_pair's_order": {"agree": 3, "disagree": 0}}, "PBEsol against r²SCAN+rVV10": {"on_each_member's_sign": {"agree": 3, "disagree": 0}, "on_each_pair's_order": {"agree": 3, "disagree": 0}, "mean_difference": 1.2, "mean_absolute_difference_as_percent_of_the_mean_size": 5.8, "mean_absolute_difference_in_changes_between_members_as_percent_of_their_mean_size": 6.1}, "LDA against r²SCAN+rVV10": {"on_each_member's_sign": {"agree": 3, "disagree": 0}, "on_each_pair's_order": {"agree": 3, "disagree": 0}, "mean_difference": 0.3, "mean_absolute_difference_as_percent_of_the_mean_size": 5.0, "mean_absolute_difference_in_changes_between_members_as_percent_of_their_mean_size": 10.3}}}, {"quantity": "1000 over the mean static permittivity", "methods_and_checks": [{"for": ["n = 0"], "about": "DFT in VASP at 0 K, in small ordered cells, from structures that the learned potential PET-MAD proposed. Each functional has its own relaxations. A ferroelectric cell's permittivity is that of one frozen domain. So a dopant or strain that makes it more polar can lower it here, and yet raise it at room temperature, by bringing the Curie point nearer. No such permittivity has a check against measurements. Of the checks against measurements that bear on such cells, r²SCAN+rVV10 passed 1 and missed 3, as the members' records say. Undoped rutile TiO₂ is much too soft here. Its permittivity in r²SCAN+rVV10 is about 270 along a and 440 along c, against a measured 90 and 167 at room temperature, and 115 and 251 at 4 K (Samara and Peercy). So it probably turns polar too readily with strain or dopants. In PBEsol even the stress-free crystal distorts, by its vibration at (½, ½, ¼), which the real one doesn't."}, {"for": ["n = 1 in 16 formula units, Ti₁₄Al₂O₃₁", "n = 1 in 8 formula units, Ti₆Al₂O₁₅"], "about": "DFT in VASP at 0 K, in small ordered cells, from structures that the learned potential PET-MAD proposed. Each functional has its own relaxations. A ferroelectric cell's permittivity is that of one frozen domain. So a dopant or strain that makes it more polar can lower it here, and yet raise it at room temperature, by bringing the Curie point nearer. No such permittivity has a check against measurements. Of the checks against measurements that bear on such cells, r²SCAN+rVV10 passed 1 and missed 4, as the members' records say. It missed the check of changes with doping and alloying. A doped cell is one arrangement in one shape of cell, either of which can decide the sign of a change. Undoped rutile TiO₂ is much too soft here. Its permittivity in r²SCAN+rVV10 is about 270 along a and 440 along c, against a measured 90 and 167 at room temperature, and 115 and 251 at 4 K (Samara and Peercy). So it probably turns polar too readily with strain or dopants. In PBEsol even the stress-free crystal distorts, by its vibration at (½, ½, ¼), which the real one doesn't."}], "members": [{"member": "n = 0", "note": "By formal charges, its ions' shifts give a polarisation in µC/cm² of 41.6 in r²SCAN+rVV10, 46.2 in PBEsol and 42.4 in the LDA. Its own record lists a doubt.", "r²SCAN+rVV10": 13.5, "PBEsol": 15.8, "LDA": 14.4}, {"member": "n = 1 in 16 formula units, Ti₁₄Al₂O₃₁", "note": "By formal charges, its ions' shifts give a polarisation in µC/cm² of 27.7 in r²SCAN+rVV10, 31.6 in PBEsol and 29.5 in the LDA. Its own record lists a doubt.", "r²SCAN+rVV10": 12.8, "PBEsol": 15.7, "LDA": 14.6}, {"member": "n = 1 in 8 formula units, Ti₆Al₂O₁₅", "note": "As the cell repeats, its added Al atoms form endless sheets of sites under 4.7 Å apart. By formal charges, its ions' shifts give a polarisation in µC/cm² of 22.9 in r²SCAN+rVV10, 24 in PBEsol and 23 in the LDA. Since the film keeps the shear of its dopants' order, lengths in its plane differ by up to 1.5% in r²SCAN+rVV10 from those of an unsheared film on that electrode, whose permittivity could differ by tens of percent. Its own record lists a doubt.", "r²SCAN+rVV10": 28.0, "PBEsol": 27.6, "LDA": 26.2}], "agreement": {"margin": 0.4, "all methods": {"on_each_member's_sign": {"agree": 3, "disagree": 0}, "on_each_pair's_order": {"agree": 2, "disagree": 0, "too_close_to_tell": 1}}, "PBEsol against r²SCAN+rVV10": {"on_each_member's_sign": {"agree": 3, "disagree": 0}, "on_each_pair's_order": {"agree": 2, "disagree": 0, "too_close_to_tell": 1}, "mean_difference": 1.6, "mean_absolute_difference_as_percent_of_the_mean_size": 10.3, "mean_absolute_difference_in_changes_between_members_as_percent_of_their_mean_size": 21.7}, "LDA against r²SCAN+rVV10": {"on_each_member's_sign": {"agree": 3, "disagree": 0}, "on_each_pair's_order": {"agree": 2, "disagree": 0, "too_close_to_tell": 1}, "mean_difference": 0.3, "mean_absolute_difference_as_percent_of_the_mean_size": 8.3, "mean_absolute_difference_in_changes_between_members_as_percent_of_their_mean_size": 23.7}}}, {"quantity": "the permittivity between fields of ±1 MV/cm normal to the film", "methods_and_checks": [{"for": ["n = 0"], "about": "DFT in VASP at 0 K, in small ordered cells, from structures that the learned potential PET-MAD proposed. Each functional has its own relaxations. Of the checks against measurements that bear on such cells, r²SCAN+rVV10 passed none and missed 1, as the members' records say."}, {"for": ["n = 1 in 16 formula units, Ti₁₄Al₂O₃₁", "n = 1 in 8 formula units, Ti₆Al₂O₁₅"], "about": "DFT in VASP at 0 K, in small ordered cells, from structures that the learned potential PET-MAD proposed. Each functional has its own relaxations. Of the checks against measurements that bear on such cells, r²SCAN+rVV10 passed none and missed 1, as the members' records say. A doped cell is one arrangement in one shape of cell, either of which can decide the sign of a change."}], "members": [{"member": "n = 0", "note": "Its own record lists a doubt.", "r²SCAN+rVV10": 94.2, "PBEsol": 82.8, "LDA": 85.4}, {"member": "n = 1 in 16 formula units, Ti₁₄Al₂O₃₁", "note": "Its own record lists a doubt.", "r²SCAN+rVV10": 49.8, "PBEsol": 48.7, "LDA": 47.6}, {"member": "n = 1 in 8 formula units, Ti₆Al₂O₁₅", "note": "As the cell repeats, its added Al atoms form endless sheets of sites under 4.7 Å apart. Since the film keeps the shear of its dopants' order, lengths in its plane differ by up to 1.5% in r²SCAN+rVV10 from those of an unsheared film on that electrode, whose permittivity could differ by tens of percent. Its own record lists a doubt.", "r²SCAN+rVV10": 31.5, "PBEsol": 30.1, "LDA": 32.8}], "agreement": {"margin": 2.5, "all methods": {"on_each_member's_sign": {"agree": 3, "disagree": 0}, "on_each_pair's_order": {"agree": 3, "disagree": 0}}, "PBEsol against r²SCAN+rVV10": {"on_each_member's_sign": {"agree": 3, "disagree": 0}, "on_each_pair's_order": {"agree": 3, "disagree": 0}, "mean_difference": -4.63, "mean_absolute_difference_as_percent_of_the_mean_size": 7.9, "mean_absolute_difference_in_changes_between_members_as_percent_of_their_mean_size": 16.4}, "LDA against r²SCAN+rVV10": {"on_each_member's_sign": {"agree": 3, "disagree": 0}, "on_each_pair's_order": {"agree": 3, "disagree": 0}, "mean_difference": -3.23, "mean_absolute_difference_as_percent_of_the_mean_size": 7.0, "mean_absolute_difference_in_changes_between_members_as_percent_of_their_mean_size": 16.1}}}, {"quantity": "the gap, in eV", "methods_and_checks": [{"for": ["n = 0"], "about": "DFT in VASP at 0 K, in small ordered cells, from structures that the learned potential PET-MAD proposed. Each functional has its own relaxations, but for the hybrids and any G₀W₀, which are on the r²SCAN+rVV10 structures. Of the checks against measurements that bear on such cells, HSE06 passed 1 and missed none, as the members' records say."}, {"for": ["n = 1 in 16 formula units, Ti₁₄Al₂O₃₁", "n = 1 in 8 formula units, Ti₆Al₂O₁₅"], "about": "DFT in VASP at 0 K, in small ordered cells, from structures that the learned potential PET-MAD proposed. Each functional has its own relaxations, but for the hybrids and any G₀W₀, which are on the r²SCAN+rVV10 structures. Of the checks against measurements that bear on such cells, HSE06 passed 1 and missed none, as the members' records say. A doped cell is one arrangement in one shape of cell, either of which can decide the sign of a change."}], "members": [{"member": "n = 0", "note": "Its own record lists a doubt.", "r²SCAN+rVV10": 2.51, "PBEsol": 2.18, "LDA": 2.15, "HSE06": 3.68, "dielectric-dependent hybrid": 3.35}, {"member": "n = 1 in 16 formula units, Ti₁₄Al₂O₃₁", "note": "Its own record lists a doubt.", "r²SCAN+rVV10": 2.51, "PBEsol": 2.18, "LDA": 2.12, "HSE06": 3.71, "dielectric-dependent hybrid": 3.53}, {"member": "n = 1 in 8 formula units, Ti₆Al₂O₁₅", "note": "As the cell repeats, its added Al atoms form endless sheets of sites under 4.7 Å apart. Since the film keeps the shear of its dopants' order, lengths in its plane differ by up to 1.5% in r²SCAN+rVV10 from those of an unsheared film on that electrode, whose permittivity could differ by tens of percent. Its own record lists a doubt.", "r²SCAN+rVV10": 2.61, "PBEsol": 2.24, "LDA": 2.22, "HSE06": 3.86, "dielectric-dependent hybrid": 3.85}], "agreement": {"margin": 0.02, "all methods": {"on_each_member's_sign": {"agree": 3, "disagree": 0}, "on_each_pair's_order": {"agree": 2, "disagree": 1}}, "PBEsol against r²SCAN+rVV10": {"on_each_member's_sign": {"agree": 3, "disagree": 0}, "on_each_pair's_order": {"agree": 2, "disagree": 0, "too_close_to_tell": 1}, "mean_difference": -0.343, "mean_absolute_difference_as_percent_of_the_mean_size": 13.5, "mean_absolute_difference_in_changes_between_members_as_percent_of_their_mean_size": 40.0}, "LDA against r²SCAN+rVV10": {"on_each_member's_sign": {"agree": 3, "disagree": 0}, "on_each_pair's_order": {"agree": 2, "disagree": 0, "too_close_to_tell": 1}, "mean_difference": -0.38, "mean_absolute_difference_as_percent_of_the_mean_size": 14.9, "mean_absolute_difference_in_changes_between_members_as_percent_of_their_mean_size": 30.0}, "HSE06 against r²SCAN+rVV10": {"on_each_member's_sign": {"agree": 3, "disagree": 0}, "on_each_pair's_order": {"agree": 2, "disagree": 0, "too_close_to_tell": 1}, "mean_difference": 1.21, "mean_absolute_difference_as_percent_of_the_mean_size": 47.4, "mean_absolute_difference_in_changes_between_members_as_percent_of_their_mean_size": 80.0}, "dielectric-dependent hybrid against r²SCAN+rVV10": {"on_each_member's_sign": {"agree": 3, "disagree": 0}, "on_each_pair's_order": {"agree": 2, "disagree": 0, "too_close_to_tell": 1}, "mean_difference": 1.03, "mean_absolute_difference_as_percent_of_the_mean_size": 40.6, "mean_absolute_difference_in_changes_between_members_as_percent_of_their_mean_size": 400.0}}}]}